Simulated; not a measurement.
{"formula": "Cr2P", "space_group": "P-62m", "property": "magnetic moments under pressure", "method": {"name": "r²SCAN, from cells of slightly less and more volume with the shape and atoms relaxed, at 0 K", "program": "dft", "known_error": "In our tests of r²SCAN on three strongly magnetic metals, the net moment's fall with pressure was within 12% of the measured one in two of them, but three times too small in YFe₂, and in 29 crystals whose d ln m/d ln V was 1 or more, another meta-GGA found no magnetic order in half, and typically differed by a factor of two in the rest."}, "notes": ["r²SCAN can give V, Cr or Mn moments that are too large, or that the real metal lacks, and may then make it far too soft. In one test, on ten metals in which a third or more of the atoms were of those elements and had at least 1 μB, three bulk moduli were 24 to 43% below the measured ones, and the rest within 18%.", "The remaining notes are on the crystal's structure and ground state.", "r²SCAN can give a metal moments that are too large, or that the real one lacks, and can choose the wrong order.", "r²SCAN's large moments on Cr made several metals' volumes over 5% too large in our tests."], "values": {"log_moment_slope_with_log_volume": 1.54, "hydrostatic_bulk_modulus_GPa": 102}, "structure": {"cell": {"a": 6.232, "c": 3.53}, "sites": [["Cr", "3f", 0.3977, 0, 0], ["Cr", "3g", 0.7491, 0, 0.5], ["P", "1a", 0, 0, 0], ["P", "2d", "1/3", "2/3", 0.5]], "relaxed_in": "r²SCAN", "starting_structure": "a calculated one from the Alexandria database"}, "ground_state": {"method": "r²SCAN", "program": "dft", "energy_above_hull_meV_per_atom": 0, "magnetic_order": "ferrimagnetic"}, "notes_on_the_results": {"notes": ["With 2% less and more volume (steps of 0.02 in ln V), and the shape and atoms relaxed, in the same magnetic order, the pressure changes by +2.11 and −1.98 GPa, which is a bulk modulus of 102 GPa. Each 1% of volume changes a by 0.26% and c by 0.47%.", "The integral of the spin density's size, which is 1.98 μB per atom, changes by −3.16% when squeezed and by +2.98% when stretched, so d ln m/d ln V is 1.54. The net moment changes by +0.044 and −0.036 μB per formula unit."]}, "run_times": {"this_property": ["r²SCAN relaxation in a fixed cell, 7 runs (9 atoms, 896 k-points, spin-polarised): from 10 s (1 step) to 42 s (3 steps) on 16 vCPUs (Intel Xeon), summing to 2.6 min."]}}